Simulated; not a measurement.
{"formula": "In4AsP3", "space_group": "P-43m", "property": "a dopant's or impurity's charge states, levels and formation energy", "of": {"defect": "interstitial B"}, "series": ["Guests between the atoms in In4AsP3 (P-43m)", "B between the atoms in different crystals"], "results": {"r²SCAN+rVV10": {"method": {"name": "r²SCAN+rVV10 supercell at one k-point, searched from several starting structures in PBEsol, corrected for its size, and set against HSE06's band edges, with the energies of the states that are stable or nearly so from a larger supercell of 96 atoms at four k-points", "program": "VASP 6.6.1 for the supercells and the alignment of the band edges, and our DFT code for the host's permittivities, gap in HSE06 and competing phases, with our own scripts for the search, the relaxations and the size correction", "known_error": "As it's run here, against 10 measured levels of interstitials (all in Si or Ge), this method was 0.08 eV off on average, or 7% of the gap (18% at worst), where guessing mid-gap is 27% off. Any that it didn't find in the gap (2) count as at its edge. That passed our mark. The tests of the method as it's run here weren't blind: the calculation, and our rules for which values count, were refined after results on those cases had been seen, though nothing was fitted to them. Formation energies were checked only for 8 interstitial 3d metals in Si, and were 0.43 eV (16%) from measured ones on average, and mostly too low.", "formation_energies": "They are VASP's, all raised by 0.01 eV, which is our DFT code's difference from it on single points at a charge of +1, each with its own elements. That is because VASP's PAW files here are lighter."}, "values": {"host_band_gap_in_HSE06_eV": 1.15, "stable_charges": [3, 1, 0], "further_charges_may_be_stable": true, "transition_levels": [{"charges": "+3/+1", "above_valence_band_eV": 0.19, "below_conduction_band_eV": 0.96}, {"charges": "+1/0", "above_valence_band_eV": 1.08, "below_conduction_band_eV": 0.06}], "formation_energy_with_fermi_level_at_valence_band_top_eV": {"+3": 2.5, "+2": 2.79, "+1": 2.88, "0": 3.97, "-1": 5.26}, "formation_energy_with_fermi_level_in_mid_gap_eV": 3.46, "growth_for_these_energies": {"favours_the_defect": "most", "chemical_potentials_from_elements_at_0_K_eV": {"B": -0.28}, "in_equilibrium_with": ["elemental In", "solid InP from the Materials Project", "solid BP from the Materials Project"]}, "unpaired_electrons": {"+3": 0, "+1": 0, "0": 1}}, "bader_charges": {"method": "Bader's partition of r²SCAN+rVV10's density in our DFT code, on VASP's structures and spins, in units of e. They are usually much smaller than formal charges.", "doubt": "For this defect, or for many in silicon, our DFT code warned of the partition, or left some electrons in basins without a nucleus. So all these charges may be far off.", "by_the_cell's_charge": {"+3": {"guest": 0.34, "nearest_neighbours": [{"element": "As", "count": 1, "mean_charge": -0.77, "in_the_perfect_crystal": -0.86}, {"element": "P", "count": 2, "mean_charge": -0.86, "in_the_perfect_crystal": -0.96}]}, "+1": {"guest": -0.84, "nearest_neighbours": [{"element": "P", "count": 1, "mean_charge": 0.04, "in_the_perfect_crystal": -0.96}]}, "0": {"guest": -0.29, "nearest_neighbours": [{"element": "P", "count": 1, "mean_charge": -0.69, "in_the_perfect_crystal": -0.96}]}}}, "second_code": {"method": "Our DFT code repeated the stable states in r²SCAN+rVV10 as single points on VASP's structures and spins, with its own PAW files and its own energies of the elements. It then searched each for a lower electronic state, with the spin free and the atoms held. The structures, the band edges, any change in a larger supercell and any hydrogen-like estimate are taken from the first calculation, so those aren't checked.", "levels_above_valence_band": {"(+3/+1)": {"VASP_eV": 0.19, "dft_eV": 0.2, "difference_as_percent_of_the_gap": 1.2}, "(+1/0)": {"VASP_eV": 1.08, "dft_eV": 1.09, "difference_as_percent_of_the_gap": 0.7}}, "formation_energy_from_the_elements_in_mid_gap": {"VASP_eV": 3.17, "dft_eV": 3.18, "difference_as_percent": 0.2}, "search_by_charge": {"+3": "It found no state more than 0.05 eV lower.", "+1": "It found no state more than 0.05 eV lower.", "0": "It found no state more than 0.05 eV lower."}}, "g0w0": {"method": "Our DFT code ran G₀W₀ from r²SCAN, without spin–orbit coupling, on the host's own cell, with a k-mesh of 3×3×3, and on the defect's closed shells, with the supercell's 48 sites and one k-point. A closed shell's quasiparticle gives the level with the atoms held, and our own code corrects that for the cell's size, taking its charge as a point. VASP's energy of the relaxation that follows is added where an electron leaves, and subtracted where one arrives. A level that takes several electrons at once is the mean of its steps. These levels weren't converged in the cell's size or checked against measurements, and a d or f level can depend strongly on the functional from which G₀W₀ starts.", "host's_gap_eV": 1.13, "levels": {"(+1/0)": {"r²SCAN+rVV10's_level_as_percent_of_HSE06's_gap": 95, "G₀W₀'s_level_above_its_valence_band_eV": 1.27, "as_percent_of_its_gap": 112, "steps": [{"from_charge": 1, "to_charge": 0, "G₀W₀'s_level_with_the_atoms_held_eV": 2.0, "r²SCAN+rVV10's_relaxation_energy_eV": 0.74, "change_in_a_larger_supercell_eV": 0.01}]}}}}, "HSE06": {"method": {"name": "HSE06 supercell at one k-point, with the atoms relaxed from where r²SCAN+rVV10 left them after a search in PBEsol, and corrected for its size, with r²SCAN+rVV10's changes of energy in a larger supercell of 96 atoms at four k-points", "program": "Our DFT code, after the semilocal runs in VASP 6.6.1, with our own scripts for the search, the relaxations and the size correction", "known_error": "As it's run here, against 9 measured levels of interstitials (all in Si or Ge), this method was 0.13 eV off on average, or 12% of the gap (28% at worst), where guessing mid-gap is 26% off. Any that it didn't find in the gap (2) count as at its edge. That missed our pass mark, since it lacked over a fifth of the levels. It gave no value for 1 more. The tests of the method as it's run here weren't blind: the calculation, and our rules for which values count, were refined after results on those cases had been seen, though nothing was fitted to them."}, "values": {"host_band_gap_eV": 1.15, "stable_charges": [3, 1, 0], "transition_levels": [{"charges": "+3/+1", "above_valence_band_eV": 0.26, "below_conduction_band_eV": 0.89}, {"charges": "+1/0", "rests_on": "a hydrogen-like model with r²SCAN's band mass", "above_valence_band_eV": 1.15, "below_conduction_band_eV": 0.0, "kind": "shallow donor"}]}}, "DD-RSH-CAM": {"method": {"name": "DD-RSH-CAM supercell at one k-point, with the atoms relaxed from where r²SCAN+rVV10 left them after a search in PBEsol, and corrected for its size, with r²SCAN+rVV10's changes of energy in a larger supercell of 96 atoms at four k-points", "program": "Our DFT code, after the semilocal runs in VASP 6.6.1, with our own scripts for the search, the relaxations and the size correction", "known_error": "As it's run here, against 9 measured levels of interstitials (all in Si or Ge), this method was 0.23 eV off on average, or 20% of the gap (54% at worst), and mostly too high, where guessing mid-gap is 26% off. Any that it didn't find in the gap (2) count as at its edge. That missed our pass mark, since it lacked over a fifth of the levels. It gave no value for 1 more. The tests of the method as it's run here weren't blind: the calculation, and our rules for which values count, were refined after results on those cases had been seen, though nothing was fitted to them."}, "values": {"host_band_gap_eV": 1.18, "stable_charges": [3, 1, 0], "transition_levels": [{"charges": "+3/+1", "above_valence_band_eV": 0.3, "below_conduction_band_eV": 0.88}, {"charges": "+1/0", "rests_on": "a hydrogen-like model with r²SCAN's band mass", "above_valence_band_eV": 1.18, "below_conduction_band_eV": 0.0, "kind": "shallow donor"}]}}}, "formation_energy_from_the_elements_in_mid_gap": {"about": "The guest comes from its element at 0 K, and any atom that it replaces returns to its own, so no compound limits their chemical potentials. The Fermi level is in the middle of HSE06's gap, and each method has its own lowest charge there. The elements have r²SCAN's structures and magnetic orders in each method, but for weak moments and moves worth under 0.05 eV, and any change that r²SCAN found in a larger supercell is added in each. Unless it's noted otherwise, the r²SCAN and rev-vdW-DF2 values are VASP's, shifted by our DFT code's difference from it on single points in r²SCAN. The HSE06 value comes from the same code and supercells as its levels, with no dispersion forces. The rev-vdW-DF2 value comes from single points in VASP on r²SCAN's structures and spins, at each charge within 0.5 eV of the lowest in r²SCAN. HSE06's and rev-vdW-DF2's formation energies haven't been checked against measurements.", "r²SCAN+rVV10": {"program": "VASP, shifted towards our DFT code", "charge": 1, "energy_eV": 3.18}, "HSE06": {"program": "our DFT code", "charge": 1, "energy_eV": 3.25, "by_charge_with_fermi_level_at_valence_band_top_eV": {"+3": 2.17, "+1": 2.68}}, "rev-vdW-DF2": {"program": "VASP, shifted towards our DFT code", "charge": 1, "energy_eV": 3.11}, "agreement": {"on_the_sign": "they agree", "spread_eV": 0.14, "spread_as_percent_of_the_mean_size": 4}}, "explaining_quantities": {"about": "These are for the first supercell, and the charges that came out stable, except those whose energy is only an estimate. Each functional relaxes from the last one's structure, and stops once it's predicted to gain under 8 meV more (16 in r²SCAN, after its first step), so distances may be a few hundredths of an Å off its own minimum, or still the last one's. One k-point can split bonds that should be equal, by as much as 6% for a soft centre in a narrow gap, and so a splitting of that size doesn't show a real distortion. A guest's move off its site may be false too. Orbitals are Kohn–Sham ones at the supercell's one k-point, which misses the band edges, and count from that functional's own valence-band top with no correction for the cell's charge, so they aren't transition levels. The nearest atoms needn't all be bonded.", "host_band_edges_on_r²SCAN+rVV10's_structure_with_the_mean_potentials_aligned": {"r²SCAN+rVV10": {"valence_band_top_eV": 0.0, "conduction_band_bottom_eV": 0.81}, "HSE06": {"valence_band_top_eV": -0.21, "conduction_band_bottom_eV": 0.93}}, "host_static_permittivity_in_r²SCAN_principal_values": [13.2, 13.2, 13.2], "r²SCAN+rVV10": {"moments_and_shares": "within VASP's atomic spheres", "by_charge": {"+3": {"nearest_atoms_Å": {"P": [1.94, 1.95], "As": [2.12], "In": [2.91]}, "largest_move_of_a_host_atom_Å": 0.54, "the_cell's_moment_μB": 0, "highest_filled_orbital": {"eV": -0.63, "percent_on_the_guest": 0}, "lowest_empty_orbital": {"eV": 0.89, "percent_on_the_guest": 14}}, "+1": {"nearest_atoms_Å": {"P": [1.73], "In": [2.23, 2.98, 3.01]}, "largest_move_of_a_host_atom_Å": 1.28, "the_cell's_moment_μB": 0, "highest_filled_orbital": {"eV": -0.65, "percent_on_the_guest": 1}, "lowest_empty_orbital": {"eV": 1.67, "percent_on_the_guest": 26}}, "0": {"nearest_atoms_Å": {"P": [1.78], "In": [2.23, 2.37, 3.12]}, "largest_move_of_a_host_atom_Å": 1.29, "the_cell's_moment_μB": 1, "moment_on_the_guest_μB": 0.1, "highest_filled_orbital": {"eV": 0.58, "percent_on_the_guest": 16}, "lowest_empty_orbital": {"eV": 1.22}}}}, "HSE06": {"moments_and_shares": "Hirshfeld's and Voronoi's, in our DFT code", "by_charge": {"+3": {"nearest_atoms_Å": {"P": [1.93, 1.95], "As": [2.11], "In": [2.9]}, "largest_move_of_a_host_atom_Å": 0.59, "the_cell's_moment_μB": 0, "highest_filled_orbital": {"eV": -0.66, "percent_on_the_guest": 0}, "lowest_empty_orbital": {"eV": 1.45}}, "+1": {"nearest_atoms_Å": {"P": [1.73], "In": [2.23, 2.99, 3.02]}, "largest_move_of_a_host_atom_Å": 1.26, "the_cell's_moment_μB": 0, "highest_filled_orbital": {"eV": -0.69, "percent_on_the_guest": 1}, "lowest_empty_orbital": {"eV": 2.13, "percent_on_the_guest": 23}}}}, "DD-RSH-CAM": {"moments_and_shares": "Hirshfeld's and Voronoi's, in our DFT code", "by_charge": {"+3": {"nearest_atoms_Å": {"P": [1.94, 1.95], "As": [2.11], "In": [2.9]}, "largest_move_of_a_host_atom_Å": 0.55, "the_cell's_moment_μB": 0, "highest_filled_orbital": {"eV": -0.66, "percent_on_the_guest": 0}, "lowest_empty_orbital": {"eV": 1.38}}, "+1": {"nearest_atoms_Å": {"P": [1.74], "In": [2.23, 2.99, 3.01]}, "largest_move_of_a_host_atom_Å": 1.27, "the_cell's_moment_μB": 0, "highest_filled_orbital": {"eV": -0.68, "percent_on_the_guest": 1}, "lowest_empty_orbital": {"eV": 2.16, "percent_on_the_guest": 23}}}}}, "structure": {"host": {"relaxed_in": "r²SCAN+rVV10", "relaxed_by": "our DFT code", "cell": {"a": 5.934}, "sites": [["In", "4e", 0.2539, 0.2539, 0.2539], ["As", "1a", 0, 0, 0], ["P", "3c", 0, 0.5, 0.5]], "starting_structure": "an ordered model of a disordered alloy, made by putting other elements into a structure from the Materials Project or the Crystallography Open Database and relaxing it with the learned potential PET-OMat"}, "defect_in_r²SCAN+rVV10": {"supercell_vectors_Å": [[-5.934, -5.934, 5.934], [-5.934, 5.934, 5.934], [-5.934, 0.0, -11.868]], "the_16_nearest_atoms_from_the_guest_by_charge_Å": {"+3": [["P", -1.59, 0.81, -0.76], ["P", 0.81, -1.57, -0.82], ["As", 0.87, 0.93, 1.69], ["In", -0.57, -0.49, -2.81], ["In", 2.86, -0.47, 0.49], ["In", -0.56, 2.87, 0.5], ["In", -0.62, -3.33, 0.53], ["In", -0.61, -0.47, 3.44], ["In", -3.46, -0.5, 0.54], ["P", -2.1, -1.98, 2.06], ["In", 2.39, 2.5, -2.39], ["P", 4.03, 1.11, -1.04], ["As", 0.96, 1.12, -4.07], ["P", 0.99, 4.11, -1.03], ["In", 2.58, -3.36, -2.52], ["P", 4.08, -1.99, 2.01]], "+1": [["P", -1.02, 1.02, 0.96], ["In", 1.31, -1.27, -1.28], ["In", 1.39, 1.88, 1.85], ["In", -1.98, -1.34, 1.84], ["In", -1.99, 1.9, -1.39], ["P", 2.69, 0.27, -2.76], ["P", 2.72, -2.74, 0.22], ["As", -0.29, -2.71, -2.75], ["As", -0.26, -2.7, 3.19], ["P", 2.7, 0.24, 3.21], ["P", 2.69, 3.26, 0.21], ["As", -0.27, 3.24, -2.75], ["P", -3.3, -2.71, 0.2], ["P", -3.29, 0.25, -2.76], ["In", 4.16, -1.2, 1.67], ["In", 4.14, 1.72, -1.24]], "0": [["P", 0.75, -0.53, 1.53], ["In", -1.33, 1.44, -1.07], ["In", 1.47, -1.45, -1.15], ["In", -1.47, -1.57, 2.26], ["In", 1.72, 1.67, 2.38], ["P", -2.9, 0.03, -2.5], ["P", 0.11, 3.01, -2.47], ["P", 3.1, 0.01, -2.43], ["P", 0.06, -3.04, -2.52], ["As", -2.83, -2.92, 0.51], ["As", -2.82, 2.94, 0.5], ["As", 2.99, -2.91, 0.5], ["As", 3.05, 2.97, 0.57], ["In", -1.38, -1.45, -3.92], ["In", 1.62, 1.51, -3.87], ["P", -2.91, 0.04, 3.55]]}}}, "notes": {"on all the methods": ["Charges from +3 to −1 were calculated, in a supercell of 48 atoms whose images lie 10.3 Å apart. There, at one mean-value k-point, away from Γ, VASP relaxed 133 defect structures with PBEsol, and then, with r²SCAN+rVV10, the best at each charge that the defect held. A relaxation stops, often at its first step in the second functional, once it is predicted to gain under 4 meV more in the first or 8 meV in the second (16 after its first step), and that gain is counted. One that runs out of steps may have up to 50 meV left. The size correction (after Kumagai and Oba) uses a static permittivity of 13.2. Of the structures in PBEsol, 60 began from random places, at charges of +3, +2, +1, 0 and −1, and three of these came to no usable end. Where PBEsol left other forms near the best there, the lowest few were relaxed in r²SCAN+rVV10 too. Last, four in PBEsol began from the best structure of a nearby charge. That stage, with its finds carried to nearby charges, lowered the first supercell's own state by 0.07 eV at +3, 0.24 eV at +2, 0.75 eV at 0 and 0.34 eV at −1. Since the first supercell's size can decide between close structures, four more of them, at charges of +3 and +1, were relaxed in r²SCAN+rVV10 in a larger one too. So were two that came of relaxing a winner's structure at a nearby charge in the first supercell, at charges of 0 and −1. For the charge +1 such a structure lies 0.15 eV (13% of HSE06's gap) below the earlier choice there, and 0.23 eV below it in the first supercell. It takes that one's place in both cells. A structure that was replaced didn't go on to the hybrids, in which it could be the lower.", "That near the valence-band top, and at so high a charge, (+3/+1) may not lie in the gap at all, given the error of the correction for the cell's size.", "Only its likeliest places and some random ones were calculated, so a lower one may have been missed.", "A guest that takes a host atom's site, and leaves that atom between the others, can count as this defect too, but the search often misses such forms. The values aren't compared with those of the two as separate defects, which may cost less.", "Only the nearest neighbours are listed, so longer bonds may be left out.", "Every value leaves out spin–orbit coupling, which in r²SCAN+rVV10 narrows the host's gap by 0.05 eV (6%).", "The host was relaxed with its symmetry kept. On a coarser k-mesh that both codes took, VASP's gap with the supercell's PAW files differs from our DFT code's in HSE06 by −0.004 eV (−0.3%), and in DD-RSH-CAM by −0.033 eV (−2.8%).", "DD-RSH-CAM's share of exact exchange comes from the electronic permittivity in r²SCAN, and wasn't made self-consistent. Fitted to the screening in the random-phase approximation on r²SCAN's bands, its inverse range is 1.20 Å⁻¹.", "The search can still miss a lower structure. In 91 settled defects of a random sample, twelve further random starting structures at each charge that they held lowered the least energy at some Fermi level by over 0.1 eV in 11, in r²SCAN's first supercell. The median of those falls was 0.4 eV (17% of the gap), and the largest 1.9 eV. Counting unstable charges too, 27 of 424 states fell by over 0.1 eV. This record's values include no such further random structures.", "At a charge of +3, +2 and −1, the stage with random starts replaced the search's earlier state, for a gain of under 0.5 eV. That earlier state may not have gone on to any larger supercell or hybrid, where it could be the lower. ", "To scale any error here, 0.1 eV is 8.7% of this crystal's gap in HSE06. The tests and other runs of ours that the methods' notes cite mostly used earlier builds of the programs."], "on r²SCAN+rVV10": ["Aligned by the mean electrostatic potential, HSE06's valence-band top lies 0.21 eV below r²SCAN+rVV10's, and its conduction-band bottom 0.12 eV above r²SCAN+rVV10's, whose gap is 0.81 eV with the supercell's settings. Unless it is said below, a deep level stays put while those edges move, so its depth changes by that edge's shift.", "With r²SCAN+rVV10, VASP also relaxed the states that are stable or nearly so in a larger supercell, of 96 atoms whose images lie 14.5 Å apart, and corrected them likewise. That changed their energies by −0.01 eV at +3, −0.04 eV at +2, −0.05 eV at +1, −0.05 eV at 0 and −0.05 eV at −1. In that cell they and the perfect crystal were last relaxed with four k-points in place of one, which by itself changed their energies by up to 0.05 eV. The results include those changes, while the structures and the relaxation that follows a capture are the first cell's. Any other charge takes the change of the nearest one that was repeated, or of that one's earlier structure where the larger cell chose another. Counting from the valence-band top, and with the structures that the larger cell chose, the first cell alone gave (+3/+1) at 0.21 eV; (+1/0) at 1.08 eV.", "The level (+3/+1) takes more than one electron at once, but there the charge +2 lies 0.09 eV higher, so near that a negative U isn't shown. No negative state was found to be stable in the gap (though the crossing (0/−1) lies only 0.15 eV inside the conduction band).", "At a charge of +3, it has 2 P at 1.95 Å and 1 As at 2.12 Å. At a charge of +1, it has 1 P at 1.73 Å, and one P atom has moved 1.3 Å away from it. At a charge of 0, with one unpaired electron and 60% of the atoms' spin on one P, one B and one In, it has 1 P at 1.78 Å, and one P atom has moved 1.3 Å away from it.", "These energies put the crystal 4 meV per atom above its competing phases of other formulas, which is within the functional's error, so it is taken as level with them, which narrows the chemical potentials' range or fixes them. From its element at 0 K, whatever else that would form, it costs 0.28 eV less.", "At a charge of +3 the defect can capture an electron from the conduction-band bottom, which frees 0.86 eV. The atoms then move, by 11.6 amu^½ Å in mass-weighted distance, and give 0.29 eV to phonons. By the forces that set off that motion, the phonons' mean energy is 13 meV. Any error in HSE06's gap passes into these energies. This capture is at the level (+3/+2), 0.28 eV above the valence-band top and 0.86 eV below the conduction-band bottom. That isn't among the levels above, since the state at a charge of +2 misses being stable by 0.09 eV where it comes nearest. In that state, with one unpaired electron and 50% of the atoms' spin on one B and one In, it has 2 P at 1.83 Å, and one In atom has moved 0.8 Å away from it. In our tests of an earlier version of this method in GaN, emission peaks were 0.15 to 0.9 eV too low, or 4 to 26% of its gap. In r²SCAN+rVV10 a larger supercell with four k-points makes the relaxation energy 41% higher. Neither cell's value is known to be right. This capture's own is the first cell's, so it and the distance, Huang–Rhys factor, barrier and emission that go with it can't be trusted. The zero-phonon line doesn't depend on it.", "The level (+3/+1) lies inside r²SCAN's own valence band, and would leave the gap if it moved with that edge to HSE06's.", "The chemical potentials rest on energies at 0 K in r²SCAN+rVV10, by our DFT code, of the elements, the host and any competing phases, each relaxed within its symmetry and searched for lower magnetic states in small cells. Those phases were picked from lists of known and predicted crystals by earlier calculations and learned potentials' estimates, so one may have been missed. Unmeasured cells that seem to be only the host with a little of the guest weren't counted."], "on HSE06": ["Our DFT code then relaxed the perfect cell and six of the defect's structures in HSE06, on the same lattice but without dispersion forces. The perfect cell's atoms hardly moved. The valence-band top and the gap of 1.15 eV are HSE06's by our DFT code for the crystal's own cell, whose atoms were relaxed likewise, but on a k-mesh and with its symmetry kept. That hardly changed the gap.", "At each structure's end our DFT code searched for a lower electronic state, with the net spin free. The atoms were held in that search, so it can miss a state that is lower only once they have moved. For the states that count it found none more than 0.03 eV lower.", "With r²SCAN+rVV10, VASP also relaxed the states that are stable or nearly so in a larger supercell, of 96 atoms whose images lie 14.5 Å apart, and corrected them likewise. That changed their energies by −0.01 eV at +3, −0.04 eV at +2, −0.05 eV at +1, −0.05 eV at 0 and −0.05 eV at −1. In that cell they and the perfect crystal were last relaxed with four k-points in place of one, which by itself changed their energies by up to 0.05 eV. HSE06 wasn't run in that cell, and its energies at those charges are given the same changes. Any other charge takes the change of the nearest one that was repeated, or of that one's earlier structure where the larger cell chose another.", "As the Fermi level rises through the gap, the defect's charge goes from +3 to +1, then 0. (+3/+1) lies 0.26 eV above the valence-band top and 0.89 eV below the conduction-band bottom. It takes more than one electron at once (negative U), and there the charge +2 lies 0.24 eV higher. (+1/0) is shallow: no deeper state of its electron was found, and a hydrogen-like model with a calculated band mass of 0.083 free-electron masses binds it by under 0.01 eV. No negative state was found to be stable in the gap (though the crossing (+1/−1) lies only 0.08 eV inside the conduction band).", "Counting from the valence-band top, the study from r²SCAN+rVV10's energies, in the same gap, has (+3/+1) at 0.19 eV; (+1/0) at 1.08 eV.", "At a charge of +3, it has 2 P at 1.94 Å and 1 As at 2.11 Å. At a charge of +1, it has 1 P at 1.73 Å, and one P atom has moved 1.3 Å away from it.", "At a charge of −1 it can rearrange, but the best such structure that was found misses being stable by 0.17 eV where it comes nearest: it has 1 P at 1.83 Å, and one P atom has moved 1.4 Å away from it.", "The defect's own relaxation in HSE06 gained 0.04 eV at +3, 0.02 eV at +2, 0.01 eV at +1, 0.01 eV at 0 and 0.02 eV at −1.", "The following capture's numbers are only for information, and aren't settled, since one of its two states isn't counted as stable. At a charge of +3 the defect can capture an electron from the conduction-band bottom, which frees 0.65 eV. The atoms then move, by 12.0 amu^½ Å in mass-weighted distance, and give 0.31 eV to phonons, so the emission peaks at 0.34 eV. By the forces that set off that motion, the phonons' mean energy is 13 meV, and so the Huang–Rhys factor is 24. That makes the band 0.15 eV wide at half its height in the cold, and 0.30 eV at 300 K. The two states' parabolas cross 0.09 eV up, which is the classical barrier to capture without light. Any error in HSE06's gap passes into these energies. This capture is at the level (+3/+2), 0.49 eV above the valence-band top and 0.65 eV below the conduction-band bottom. That isn't among the levels above, since the state at a charge of +2 misses being stable by 0.24 eV where it comes nearest. In that state, with one unpaired electron and 52% of the atoms' spin on one B, one In and two P, it has 2 P at 1.83 Å, and one In atom has moved 0.8 Å away from it.", "A shallow level's depth isn't the hybrid's own, since the model takes the mass and permittivity that the study in r²SCAN used."], "on DD-RSH-CAM": ["Our DFT code then relaxed the perfect cell and six of the defect's structures in DD-RSH-CAM, on the same lattice but without dispersion forces. The perfect cell's atoms hardly moved. The valence-band top and the gap of 1.18 eV are DD-RSH-CAM's by our DFT code for the crystal's own cell, whose atoms were relaxed likewise, but on a k-mesh and with its symmetry kept. That hardly changed the gap. DD-RSH-CAM's share of exact exchange falls from 100% at short range to 10% at long range, which is the inverse of the crystal's electronic permittivity, and is half way between at 0.4 Å.", "At each structure's end our DFT code searched for a lower electronic state, with the net spin free. The atoms were held in that search, so it can miss a state that is lower only once they have moved. For the states that count it found none more than 0.03 eV lower.", "With r²SCAN+rVV10, VASP also relaxed the states that are stable or nearly so in a larger supercell, of 96 atoms whose images lie 14.5 Å apart, and corrected them likewise. That changed their energies by −0.01 eV at +3, −0.04 eV at +2, −0.05 eV at +1, −0.05 eV at 0 and −0.05 eV at −1. In that cell they and the perfect crystal were last relaxed with four k-points in place of one, which by itself changed their energies by up to 0.05 eV. DD-RSH-CAM wasn't run in that cell, and its energies at those charges are given the same changes. Any other charge takes the change of the nearest one that was repeated, or of that one's earlier structure where the larger cell chose another.", "As the Fermi level rises through the gap, the defect's charge goes from +3 to +1, then 0. (+3/+1) lies 0.30 eV above the valence-band top and 0.88 eV below the conduction-band bottom. It takes more than one electron at once (negative U), and there the charge +2 lies 0.22 eV higher. (+1/0) is shallow: no deeper state of its electron was found, and a hydrogen-like model with a calculated band mass of 0.083 free-electron masses binds it by under 0.01 eV. No negative state was found to be stable in the gap (though the crossing (+1/−1) lies only 0.10 eV inside the conduction band).", "Counting from the valence-band top, the study from r²SCAN+rVV10's energies, in HSE06's gap of 1.1 eV, has (+3/+1) at 0.19 eV; (+1/0) at 1.08 eV. That puts (+3/+1) 0.96 eV and (+1/0) 0.06 eV below HSE06's conduction-band bottom.", "At a charge of +3, it has 2 P at 1.95 Å and 1 As at 2.11 Å. At a charge of +1, it has 1 P at 1.74 Å, and one P atom has moved 1.3 Å away from it.", "At a charge of −1 it can rearrange, but the best such structure that was found misses being stable by 0.21 eV where it comes nearest: it has 1 P at 1.83 Å, and one P atom has moved 1.5 Å away from it.", "The defect's own relaxation in DD-RSH-CAM gained 0.02 eV at +3, 0.01 eV at +2, 0.01 eV at +1, 0.01 eV at 0 and 0.02 eV at −1.", "The following capture's numbers are only for information, and aren't settled, since one of its two states isn't counted as stable. At a charge of +3 the defect can capture an electron from the conduction-band bottom, which frees 0.66 eV. The atoms then move, by 11.2 amu^½ Å in mass-weighted distance, and give 0.18 eV to phonons, so the emission peaks at 0.48 eV. By the forces that set off that motion, the phonons' mean energy is 16 meV, and so the Huang–Rhys factor is 11. That makes the band 0.13 eV wide at half its height in the cold, and 0.23 eV at 300 K. The two states' parabolas cross 0.31 eV up, which is the classical barrier to capture without light. Any error in DD-RSH-CAM's gap passes into these energies. This capture is at the level (+3/+2), 0.51 eV above the valence-band top and 0.66 eV below the conduction-band bottom. That isn't among the levels above, since the state at a charge of +2 misses being stable by 0.22 eV where it comes nearest. In that state, with one unpaired electron and 52% of the atoms' spin on one B, one In and two P, it has 2 P at 1.83 Å, and one In atom has moved 0.8 Å away from it.", "A shallow level's depth isn't the hybrid's own, since the model takes the mass and permittivity that the study in r²SCAN used."]}, "run_times": ["HSE06 single point, with a search for lower states, in our DFT code, 2 runs (48 to 49 atoms): 139 to 205 s each on 8 vCPUs (AMD EPYC, Intel Xeon).", "HSE06 relaxation, with a search for lower states, in our DFT code, 8 runs (48 to 49 atoms): 65 to 2,530 s each on 8 vCPUs (AMD EPYC, Intel Xeon).", "HSE06 band edges of the host in our DFT code (8 atoms): 8 s on 16 vCPUs (AMD EPYC).", "HSE06 relaxation of the host's own cell in our DFT code (8 atoms): 31 s on 8 vCPUs (Intel Xeon).", "HSE06 band edges of the host in our DFT code (8 atoms): 15 s on 8 vCPUs (AMD EPYC).", "DD-RSH-CAM single point, with a search for lower states, in our DFT code, 2 runs (48 to 49 atoms): 132 to 464 s each on 8 vCPUs (AMD EPYC, Intel Xeon).", "DD-RSH-CAM relaxation, with a search for lower states, in our DFT code, 8 runs (48 to 49 atoms): 64 to 942 s each on 8 vCPUs (AMD EPYC, Intel Xeon).", "DD-RSH-CAM band edges of the host in our DFT code (8 atoms): 11 s on 16 vCPUs (AMD EPYC).", "DD-RSH-CAM relaxation of the host's own cell in our DFT code (8 atoms): 18 s on 8 vCPUs (AMD EPYC).", "DD-RSH-CAM band edges of the host in our DFT code (8 atoms): 14 s on 8 vCPUs (AMD EPYC).", "HSE06 single point of a reference in our DFT code (12 atoms): 18 s on 8 vCPUs (AMD EPYC).", "r²SCAN+rVV10 single point, with a search for lower states, in our DFT code, 4 runs (48 to 49 atoms): 34 to 158 s each on 8 vCPUs (AMD EPYC, Intel Xeon).", "r²SCAN+rVV10 single point of a reference in our DFT code (12 atoms): 4 s on 8 vCPUs (AMD EPYC).", "G₀W₀ of the host in our DFT code (8 atoms): 25 s on 16 vCPUs (Intel Xeon).", "G₀W₀ of a doped supercell in our DFT code (49 atoms): 387 s on 16 vCPUs (Intel Xeon)."]}